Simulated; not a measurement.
{"formula": "C6H7NO2S", "space_group": "Pc", "property": "point defect", "of": {"defect": "F on O's site", "site": ["O", "2a", 0.6532, 0.275, 0.607]}, "method": {"name": "HSE06 supercell at one k-point, with the atoms held where r²SCAN+rVV10 left them after a search in PBEsol, and corrected for its size", "program": "VASP 6.6.1, with our DFT code for the band gap and the permittivities, and pydefect 0.10.1 for the correction"}, "notes": ["Charges from +1 to −1 were calculated, in a supercell of 68 atoms whose images lie 9.4 Å apart. There, at one mean-value k-point, away from Γ, VASP relaxed twelve defect structures with PBEsol, and then, with r²SCAN+rVV10, the best at each charge that the defect held. A relaxation stops, often at its first step in the second functional, once it is predicted to gain under 4 meV more in the first or 8 meV in the second, and that gain is counted. One that runs out of steps may have up to 50 meV left. The size correction (after Kumagai and Oba) uses a static permittivity of 3.2 to 4.6 by axis. Of two sites it is on the one that is lowest at a charge of +1, by 0.04 eV in PBEsol. Its other charges were started only there, and on another site its levels may differ.", "Only the nearest neighbours are listed, so longer bonds may be left out.", "The remaining notes are on the crystal's structure and ground state.", "In a crystal of molecules, the gap in r²SCAN+rVV10 was typically 35 to 45% narrower than by G₀W₀ in our tests."], "caution": "Some of these results are doubtful; see the notes after them.", "structure": {"cell": {"a": 8.065, "b": 4.902, "c": 8.644, "beta": 108.08}, "sites": [["C", "2a", 0, 0.0329, 0], ["C", "2a", 0.0053, 0.4161, 0.8229], ["C", "2a", 0.1729, 0.0831, 0.0884], ["C", "2a", 0.1783, 0.4634, 0.9124], ["C", "2a", 0.2614, 0.2991, 0.0449], ["C", "2a", 0.918, 0.2006, 0.8684], ["H", "2a", 0.2486, 0.3701, 0.379], ["H", "2a", 0.2391, 0.0484, 0.6898], ["H", "2a", 0.3959, 0.3391, 0.1143], ["H", "2a", 0.5999, 0.4838, 0.8774], ["H", "2a", 0.5978, 0.1863, 0.974], ["H", "2a", 0.9294, 0.1362, 0.5303], ["H", "2a", 0.9385, 0.4559, 0.2203], ["O", "2a", 0.6532, 0.275, 0.607], ["O", "2a", 0.6674, 0.152, 0.2632], ["N", "2a", 0.5797, 0.2784, 0.8643], ["S", "2a", 0.6962, 0.1388, 0.7622]], "relaxed_in": "r²SCAN+rVV10", "starting_structure": "a measured one from the Crystallography Open Database"}, "values": {"host_band_gap_eV": 4.92, "stable_charges": [1, -1], "transition_levels": [{"charges": "+1/-1", "above_valence_band_eV": 2.13, "below_conduction_band_eV": 2.8}]}, "ground_state": {"method": "r²SCAN+rVV10", "program": "our DFT code", "energy_above_hull_meV_per_atom": 222, "magnetic_order": "none"}, "notes_on_the_results": {"notes": ["VASP then ran HSE06 on three of the defect's structures and on the perfect cell, with the atoms held. Those are the states that were stable in r²SCAN or might become so, and the hybrid hasn't tested any other charge. The valence-band top is the perfect cell's highest level, moved by r²SCAN's step from its k-point to the true top, and the gap of 4.9 eV is HSE06's by our DFT code.", "As the Fermi level rises through the gap, the defect's charge goes from +1 to −1. (+1/−1) lies 2.13 eV above the valence-band top and 2.80 eV below the conduction-band bottom. It takes more than one electron at once (negative U), and there the charge 0 lies 0.53 eV higher.", "Counting from the valence-band top, the study from r²SCAN+rVV10's energies, in the same gap, has (+1/−1) at 2.02 eV.", "At a charge of +1, it has 1 S at 1.55 Å, where O had 1 S at 1.44 Å, and lies 0.3 Å off the site. At a charge of −1, it has 2 H at 1.39 to 1.50 Å, where O had 1 S at 1.44 Å (of which 1 S is now 2.86 Å away), and lies 1.7 Å off the site, and one H atom has moved 1.2 Å off its site.", "At a charge of −1 at least one starting structure didn't settle, or rearranged the whole cell, and is left out.", "HSE06 often makes so wide a gap too narrow, by a few tenths of an eV or, in the widest, by over 2 eV, so levels may lie further from one edge or both than is given, and one just inside the true gap may be missed.", "The remaining notes are on the crystal's structure and ground state.", "The crystal's relaxation moved far from the starting structure.", "Its volume ends 8% smaller and its cell's b ends 11% shorter than in the measured structure from which it began. The calculation leaves out thermal and zero-point expansion.", "Another structure of this formula, a measured one (COD 2018597) in space group P2_1/c, made of separate C₆H₇O₂NS molecules whose atoms are bonded differently, lies 58 meV per atom below the crystal."], "on_the_method": {"known_error": "Twenty donors' levels were 0.13 eV from measured ones on average, but the eight deeper than 0.1 eV were 0.3 off and the worst 1.2."}}, "run_times": {"this_property": ["Our DFT code, r²SCAN single point (34 atoms, 32 k-points): 18 s on 4 vCPUs (Intel Xeon).", "Our DFT code, r²SCAN single point (34 atoms, 120 k-points): 14 s on 16 vCPUs (Intel Xeon).", "Our DFT code, r²SCAN single point with band energies, 4 runs (34 atoms): from 10 s (54 k-points, bands at 4 k-points) to 28 s (32 k-points, bands at 90 k-points) on 16 vCPUs (Intel Xeon), summing to 68 s.", "Our DFT code, HSE06 single point with band energies (34 atoms, 16 k-points, bands at 3 k-points): 93 s on 16 vCPUs (Intel Xeon).", "Our DFT code, r²SCAN DFPT Γ-point phonons, permittivity and Born charges with their ground state (34 atoms, 32 k-points, further k-points of its own for the field's response): 2.0 min on 16 vCPUs (Intel Xeon).", "pydefect, finite-size charge corrections, 14 runs: 2 s each on 4 vCPUs (AMD EPYC), summing to 28 s.", "Its runs, timed or not, include those on the perfect crystal, and the semilocal search for the defect's structures."]}}